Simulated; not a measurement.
{"formula": "Pd5InGe", "space_group": "P4/mmm", "property": "Bader charges", "method": {"name": "r²SCAN, with Bader's analysis of the density", "program": "our DFT code", "known_error": "In our tests on over 100 crystals, our DFT code's and VASP's mean charges of an element differed by 0.01 e in the median, and by about 0.3 e at most, in perchlorates, where our DFT code's match a calculation with all the electrons."}, "notes": ["A Bader charge is not an oxidation state: in a salt it's usually smaller, and in an alloy it also counts how the atoms share the space.", "Our own script averages the atoms' charges, and gives any maximum of the density on a bond between two like atoms of a non-metal or metalloid to those atoms.", "Electrons between the atoms, as in an electride, count as an atom's unless the density has a maximum there."], "structure": {"cell": {"a": 4.02, "c": 6.978}, "sites": [["Pd", "1a", 0, 0, 0], ["Pd", "4i", 0, 0.5, 0.288], ["In", "1c", 0.5, 0.5, 0], ["Ge", "1b", 0, 0, 0.5]], "relaxed_in": "r²SCAN", "starting_structure": "a calculated one, made by putting other elements into a structure from the Materials Project or the Crystallography Open Database and relaxing it with the learned potential PET-OMat"}, "values": {"mean_charges_e": {"Pd": -0.27, "In": 0.84, "Ge": 0.52}, "mean_basin_volumes_Å3": {"Pd": 17.1, "In": 14.8, "Ge": 12.6}}, "ground_state": {"method": "r²SCAN", "program": "our DFT code", "energy_above_hull_meV_per_atom": 0, "magnetic_order": "none"}, "run_times": {"this_property": ["Our DFT code, r²SCAN single point with Bader charges (7 atoms, 720 k-points): 17 s on 4 vCPUs (AMD EPYC)."]}}